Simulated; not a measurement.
{"formula": "GeP", "space_group": "I4mm", "property": "Bader charges", "method": {"name": "r²SCAN, with Bader's analysis of the density", "program": "our DFT code", "known_error": "In our tests on over 100 crystals, our DFT code's and VASP's mean charges of an element differed by 0.01 e in the median, and by about 0.3 e at most, in perchlorates, where our DFT code's match a calculation with all the electrons."}, "notes": ["A Bader charge is not an oxidation state: in a salt it's usually smaller, and in an alloy it also counts how the atoms share the space.", "Our own script averages the atoms' charges, and gives any maximum of the density on a bond between two like atoms of a non-metal or metalloid to those atoms.", "Electrons between the atoms, as in an electride, count as an atom's unless the density has a maximum there.", "The remaining notes are on the crystal's structure and ground state.", "A real form can lie above another if it is made at high pressure or temperature. DFT can also misrank two forms, as r²SCAN puts rutile above anatase, and hcp Co above bcc."], "structure": {"cell": {"a": 3.538, "c": 5.714}, "sites": [["Ge", "2a", 0, 0, 0], ["P", "2a", 0, 0, 0.4169]], "relaxed_in": "r²SCAN", "starting_structure": "a calculated one from the Materials Project"}, "values": {"mean_charges_e": {"Ge": 0.62, "P": -0.62}, "mean_basin_volumes_Å3": {"Ge": 15.6, "P": 20.1}}, "ground_state": {"method": "r²SCAN", "program": "our DFT code", "energy_above_hull_meV_per_atom": 102, "magnetic_order": "none"}, "notes_on_the_results": {"notes": ["The remaining notes are on the crystal's structure and ground state.", "The crystal lies 102 meV per atom above another structure of this formula, a measured one (COD 1562070) in space group C2/m, whose strongest bonds, judged by their lengths, form layers."]}, "run_times": {"this_property": ["Our DFT code, r²SCAN single point with Bader charges (2 atoms, 19×19×19 k-mesh): 11 s on 4 vCPUs (AMD EPYC)."]}}